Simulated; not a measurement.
{"formula": "MgFeRh2C", "space_group": "P4/mmm", "property": "Bader charges", "method": {"name": "r²SCAN, with Bader's analysis of the density", "program": "our DFT code", "known_error": "In our tests on over 100 crystals, our DFT code's and VASP's mean charges of an element differed by 0.01 e in the median, and by about 0.3 e at most, in perchlorates, where our DFT code's match a calculation with all the electrons."}, "notes": ["A Bader charge is not an oxidation state: in a salt it's usually smaller, and in an alloy it also counts how the atoms share the space.", "Our own script averages the atoms' charges, and gives any maximum of the density on a bond between two like atoms of a non-metal or metalloid to those atoms.", "Electrons between the atoms, as in an electride, count as an atom's unless the density has a maximum there.", "The remaining notes are on the crystal's structure and ground state.", "r²SCAN puts the magnetic metals Cr, Fe and Co too low in energy beside many of their compounds, so one that has been made can seem unstable, most of all where that element is among its competing phases.", "r²SCAN can give a metal moments that are too large, or that the real one lacks, and can choose the wrong order."], "values": {"mean_charges_e": {"Mg": 1.61, "Fe": 0.49, "Rh": -0.54, "C": -1.02}, "mean_basin_volumes_Å3": {"Mg": 5.5, "Fe": 12.4, "Rh": 18.9, "C": 7.9}}, "structure": {"cell": {"a": 4.067, "c": 3.847}, "sites": [["Mg", "1a", 0, 0, 0], ["Fe", "1c", 0.5, 0.5, 0], ["Rh", "2e", 0, 0.5, 0.5], ["C", "1d", 0.5, 0.5, 0.5]], "relaxed_in": "r²SCAN", "starting_structure": "a calculated one from the Alexandria database"}, "ground_state": {"method": "r²SCAN", "program": "our DFT code", "energy_above_hull_meV_per_atom": 147, "magnetic_order": "antiferromagnetic"}, "run_times": {"this_property": ["Our DFT code, r²SCAN single point with Bader charges (10 atoms, 648 k-points, spin-polarised): 1.9 min on 4 vCPUs (AMD EPYC)."]}}